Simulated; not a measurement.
{"property": "binding energies and charge levels of a defect pair", "host": "α-Al₂O₃", "formula": "Al2O3", "space_group": "R-3c", "defect": "Y on a site of Al next to Y on a site of Al", "symbol": "Y_Al–Y_Al", "method": "The defects' values and the gaps are calculated by DFT, and not measured. The main ones are the hybrid HSE06's, with PBE0's and r²SCAN's beside them where those were obtained. The program is the DFT code, a plane-wave PAW code, at 420 eV, with one mean-value k-point in each supercell. In every functional the cell is held at r²SCAN's lattice, and the host's sites and the distances between them are r²SCAN's. At each charge r²SCAN relaxed many starts in the small cell (sites, bonds made or broken, spins and random moves), and the best of those in the main cell. HSE06 then relaxed the best few at the charges that might be stable, with further starts where a carrier might settle on one atom. PBE0, whose gap is wider, relaxed HSE06's lowest states again. Charged cells have Kumagai and Oba's correction (Phys. Rev. B 89, 195205), by our own code, with the static permittivity. Band edges are the perfect crystal's in the same functional, a hybrid's from a coarse mesh plus r²SCAN's change to a fine one, and they aren't shifted to the measured gap. As a check of the size, r²SCAN's lowest structures were relaxed again in the large cell. There is no spin–orbit coupling, dispersion term or vibrational energy. Each run's spin is collinear and fixed. Open shells with no net spin were tried only on dangling bonds in a covalent crystal, or where some moments had turned over by themselves. Holes on separate anions were mostly tried only with parallel spins, so their net spin is undecided.", "known_error": "Against 60 measured levels of pairs, most of them in Si and none a deep one in an oxide, this method's HSE06 missed by 0.09 eV on average and by at most 0.42, so close levels or spins may be in the wrong order, and 14 of the 60 came out metastable or at or beyond a band's edge. Against 18 measured binding energies HSE06 missed by 0.21 eV on average and by at most 0.74, nearly always binding too strongly. Other functionals' values weren't checked against measurements. Levels in wide-gap oxides and nitrides are probably less sure, since they move with the share of exact exchange. The large cell moved about 95% of r²SCAN's levels and bindings by 0.09 eV or less, though it tends to move a layered host's further. Searching 61 defects again, with three times the random moves, found a lower state in HSE06 for 5 of them, by 0.2 to 0.5 eV, and at 7 of 183 stable charges.", "definitions": "The two parts are nearest neighbours of their kinds of site, and an interstitial lies beside its partner or on an atom beside it. A binding energy is the separate parts' energy less the pair's, so it's positive where they attract. At a fixed charge the parts share it in the cheapest way that their counted states allow, which may leave a hole (h⁺) or an electron (e⁻) to the crystal. At a given Fermi level each has its own stable charge, and electrons come and go at that level. A neutral defect is the lowest of its neutral state and its charged ones with their carriers given to the crystal, at the band's edge or self-trapped. Each charge has the lowest sites, shape and spin that were found for it, so a level may join states on unlike sites. Levels are thermodynamic. Stable charges, structures and unlabelled values are HSE06's. A level at or just beyond an edge is of a localised state, and may lie inside the real gap, above all where HSE06's is too narrow. Another functional's values are for the same charges, from its own valence band, and may lie outside its own gap. They're left out where no such state was obtained in it, or its lowest isn't counted. A state isn't counted if a carrier has over 30% of its weight spread on the far half of the atoms, so shallow, hydrogen-like levels are missing, and such a donor or acceptor shows as charged across the gap. Nor is one in which the host breaks down at an extreme charge, by joining its anions with more holes than the parts bring or by further atoms leaving their sites, though most that have a milder charge's shape do count, as do most pairs with v_O at +2. Such states weren't searched in full. A state's energy is its cell's less the perfect cell's, with its electrons exchanged at the valence band's top and no reservoir for its atoms. Its nearest atoms are in Å from its middle. An atom's moment is the spin in its share of the cell, which can be a neighbour's dangling bond's. A small v is a vacancy.", "notes_with_values_in_HSE06_unless_they_name_another_method": [], "band_gap_eV": {"HSE06": 8.11, "PBE0": 8.86, "r2SCAN": 7.14}, "binding_energies": {"at_fixed_charge": [{"reaction": "Y_Al(+1) + Y_Al(+1) → Y_Al–Y_Al(+2)", "binding_eV": {"HSE06": 0.05, "PBE0": 0.05, "r2SCAN": -0.02}}, {"reaction": "Y_Al(0) + Y_Al(+1) → Y_Al–Y_Al(+1)", "binding_eV": {"HSE06": 0.26, "PBE0": 0.26, "r2SCAN": 0.26, "r2SCAN_in_the_large_cell": 0.29}}, {"reaction": "Y_Al(0) + Y_Al(0) → Y_Al–Y_Al(0)", "binding_eV": {"HSE06": 0.1, "PBE0": 0.1, "r2SCAN": 0.11, "r2SCAN_in_the_large_cell": 0.13}}, {"reaction": "Y_Al(0) + Y_Al(0) + e⁻ → Y_Al–Y_Al(-1)", "binding_eV": {"HSE06": 0.34}}], "by_fermi_level_in_HSE06": [{"fermi_level": "the valence band's top", "reaction": "Y_Al(+1) + Y_Al(+1) → Y_Al–Y_Al(+2)", "binding_eV": {"HSE06": 0.05}}, {"fermi_level": "mid-gap", "reaction": "Y_Al(0) + Y_Al(0) → Y_Al–Y_Al(0)", "binding_eV": {"HSE06": 0.1}}, {"fermi_level": "the conduction band's bottom", "reaction": "Y_Al(0) + Y_Al(0) + e⁻ → Y_Al–Y_Al(-1)", "binding_eV": {"HSE06": 0.34}}], "between_neutral_defects_in_HSE06": {"binding_eV": {"HSE06": 0.1}, "with_their_carriers_in_the_crystal": []}, "further_apart_in_r2SCAN": {"charge": 0, "about": "Some pairings beyond nearest neighbours, on the nearest pair's kinds of site, each relaxed once at its spin, with no search. A negative energy means that it's bound more strongly.", "pairings": [{"sites_apart_Å": 3.85, "energy_above_the_nearest_pair_eV": {"r2SCAN": 0.51}}]}}, "stable_charges_in_HSE06": [2, 1, 0, -1], "charge_transition_levels": [{"transition": "(+2/+1)", "above_valence_band_eV": {"HSE06": 0.19, "PBE0": 0.57, "r2SCAN": -0.36}, "below_conduction_band_in_HSE06_eV": 7.91}, {"transition": "(+1/0)", "above_valence_band_eV": {"HSE06": 0.58, "PBE0": 0.95, "r2SCAN": 0.08, "r2SCAN_in_the_large_cell": 0.09}, "below_conduction_band_in_HSE06_eV": 7.53}, {"transition": "(0/-1)", "above_valence_band_eV": {"HSE06": 7.87, "PBE0": 8.26, "r2SCAN": 7.04, "r2SCAN_in_the_large_cell": 7.03}, "below_conduction_band_in_HSE06_eV": 0.24}], "parts_alone": {"Y_Al": {"stable_charges_in_HSE06": [1, 0], "charge_transition_levels": [{"transition": "(+1/0)", "above_valence_band_eV": {"HSE06": 0.41, "PBE0": 0.79, "r2SCAN": -0.07, "r2SCAN_in_the_large_cell": -0.07}, "below_conduction_band_in_HSE06_eV": 7.7}], "levels_at_or_just_beyond_an_edge_in_HSE06": [{"transition": "(0/-1)", "above_valence_band_eV": {"HSE06": 8.36, "PBE0": 8.76, "r2SCAN": 7.53, "r2SCAN_in_the_large_cell": 7.52}, "below_conduction_band_in_HSE06_eV": -0.26, "below_conduction_band_in_PBE0_eV": 0.1}]}}, "states": [{"method": "HSE06", "charge": 2, "stable_for_fermi_levels_eV": [0.0, 0.19], "net_spin_μB": 2, "structure": "One Y lies 0.36 Å from a 6-fold site of Al, with 8 O at 2.07 to 2.99 Å. One Y lies 0.51 Å from a 6-fold site of Al, with 9 O at 2.04 to 2.91 Å. Those two atoms are 3.54 Å apart. Its largest moments, in μB, are 0.68 on O, 0.60 on O, 0.28 on O and 0.15 on O.", "energy_eV": {"HSE06": -6625.229}, "of_which_Kumagai_Oba_correction_eV": 1.162, "nearest_atoms": ["Y 0.01 -1.33 -1.16", "Y -0.01 1.33 1.16", "O 0.87 3.13 1.51", "O 1.03 -0.43 1.38", "O -2.04 1.25 1.54", "O -1.09 -3.01 -0.63", "O -1.00 0.47 -0.66", "O 2.07 -1.65 -0.64", "O 0.69 -0.07 -2.90", "O 0.75 -2.68 -2.87", "O -1.54 -1.42 -2.86", "O 1.46 1.24 -0.72", "O -0.79 2.70 -0.80", "O 3.99 -2.85 -0.87"], "next_state_found": {"method": "HSE06", "higher_by_eV": {"HSE06": 0.17}, "net_spin_μB": 2, "structure": "One Y lies 0.38 Å from a 6-fold site of Al, with 8 O at 2.07 to 2.95 Å. One Y lies 0.82 Å from a 6-fold site of Al, with 10 O at 2.03 to 3.01 Å. Those two atoms are 3.72 Å apart. Its largest moments, in μB, are 0.72 on O, 0.58 on O and 0.35 on O."}}, {"method": "HSE06", "charge": 1, "stable_for_fermi_levels_eV": [0.19, 0.58], "net_spin_μB": 1, "structure": "One Y lies 0.35 Å from a 6-fold site of Al, with 8 O at 2.07 to 3.00 Å. One Y lies 0.51 Å from a 6-fold site of Al, with 9 O at 2.03 to 2.88 Å. Those two atoms are 3.56 Å apart. Its largest moments, in μB, are 0.60 on O and 0.29 on O.", "energy_eV": {"HSE06": -6625.037}, "of_which_Kumagai_Oba_correction_eV": 0.445, "nearest_atoms": ["Y -1.15 0.69 -1.17", "Y 1.15 -0.69 1.17", "O 2.25 -2.37 1.52", "O -0.88 -0.74 1.44", "O 2.07 1.12 1.56", "O -2.11 2.44 -0.63", "O -2.35 -0.92 -0.65", "O 0.91 0.60 -0.65", "O -0.43 -0.59 -2.90", "O -0.49 2.04 -2.88", "O -2.73 0.67 -2.86", "O 0.36 -1.92 -0.71", "O 2.71 -0.70 -0.80"], "next_state_found": {"method": "HSE06", "higher_by_eV": {"HSE06": 0.27}, "net_spin_μB": 1, "structure": "One Y lies 0.49 Å from a 6-fold site of Al, with 9 O at 2.03 to 2.95 Å. One Y lies 0.39 Å from a 6-fold site of Al, with 9 O at 2.04 to 3.05 Å. Those two atoms are 3.08 Å apart. Its largest moments, in μB, are 0.68 on O and 0.16 on O."}}, {"method": "HSE06", "charge": 0, "stable_for_fermi_levels_eV": [0.58, 7.87], "net_spin_μB": 0, "structure": "One Y lies 0.31 Å from a 6-fold site of Al, with 7 O at 2.05 to 3.06 Å. One Y lies 0.34 Å from a 6-fold site of Al, with 8 O at 2.05 to 3.06 Å. Those two atoms are 3.53 Å apart.", "energy_eV": {"HSE06": -6624.461}, "of_which_Kumagai_Oba_correction_eV": 0, "nearest_atoms": ["Y 0.01 -1.39 -1.10", "Y -0.01 1.39 1.10", "O 0.93 3.13 1.63", "O -0.98 0.34 -0.59", "O -1.99 1.23 1.67", "O -1.07 -3.05 -0.52", "O 2.00 -1.56 -0.54", "O 1.08 -0.33 1.57", "O 0.73 -0.06 -2.80", "O 0.82 -2.70 -2.79", "O -1.51 -1.46 -2.80", "O 1.52 1.26 -0.62", "O -0.69 2.77 -0.64"], "next_state_found": {"method": "HSE06", "higher_by_eV": {"HSE06": 0.05}, "net_spin_μB": 0, "structure": "One Y lies on a 6-fold site of Al, with 6 O at 2.07 to 2.26 Å. One Y lies on a 6-fold site of Al, with 6 O at 2.07 to 2.26 Å. Those two atoms are 3.14 Å apart."}}, {"method": "HSE06", "charge": -1, "stable_for_fermi_levels_eV": [7.87, 8.11], "net_spin_μB": 1, "structure": "One Y lies 0.34 Å from a 6-fold site of Al, with 7 O at 2.08 to 3.05 Å. One Y lies on a 6-fold site of Al, with 7 O at 2.09 to 3.02 Å. Those two atoms are 3.24 Å apart. Its largest moments, in μB, are 0.29 on Y, 0.26 on Y and 0.11 on O.", "energy_eV": {"HSE06": -6616.596}, "of_which_Kumagai_Oba_correction_eV": -0.106, "nearest_atoms": ["Y 0.02 -1.28 -0.99", "Y -0.02 1.28 0.99", "O -1.12 0.43 -0.68", "O -1.05 -2.99 -0.44", "O -1.98 1.27 1.74", "O 2.04 -1.53 -0.44", "O 1.19 -0.23 1.84", "O 0.90 3.09 1.71", "O 1.58 1.36 -0.60", "O 0.74 0.00 -2.74", "O -0.68 2.83 -0.62", "O -1.51 -1.41 -2.74", "O 0.84 -2.65 -2.71"], "next_state_found": {"method": "HSE06", "higher_by_eV": {"HSE06": 0.02}, "net_spin_μB": 1, "structure": "One Y lies on a 6-fold site of Al, with 6 O at 2.07 to 2.32 Å. One Y lies on a 6-fold site of Al, with 6 O at 2.07 to 2.33 Å. Those two atoms are 3.01 Å apart. Its largest moments, in μB, are 0.32 on Y and 0.32 on Y."}}, {"method": "HSE06", "charge": -2, "stable_for_fermi_levels_eV": null, "net_spin_μB": 0, "structure": "One Y lies on a 6-fold site of Al, with 7 O at 2.03 to 3.05 Å. One Y lies 0.37 Å from a 6-fold site of Al, with 6 O at 2.09 to 2.38 Å. Those two atoms are 3.20 Å apart. Of the host's other atoms, these have drawn apart: O–Al from 1.97 to 2.62 Å.", "energy_eV": {"HSE06": -6608.354}, "of_which_Kumagai_Oba_correction_eV": 0.136}, {"method": "HSE06", "charge": -3, "stable_for_fermi_levels_eV": null, "net_spin_μB": 1, "structure": "One Y lies on a 6-fold site of Al, with 6 O at 2.08 to 2.29 Å. One Y lies on a 6-fold site of Al, with 6 O at 2.10 to 2.33 Å. Those two atoms are 2.92 Å apart. Of the host's other atoms, these have drawn apart: Al–O from 1.97 to 2.77 Å and Al–O from 1.97 to 2.76 Å. Its largest moments, in μB, are 0.33 on Y and 0.32 on Y.", "energy_eV": {"HSE06": -6599.985}, "of_which_Kumagai_Oba_correction_eV": 0.661}, {"method": "HSE06", "charge": -4, "stable_for_fermi_levels_eV": null, "net_spin_μB": 0, "structure": "One Y lies on a 6-fold site of Al, with 6 O at 2.13 to 2.30 Å, 1 Al at 2.73 Å and 1 Y at 2.74 Å. One Y lies on a 6-fold site of Al, with 6 O at 2.12 to 2.32 Å, 1 Al at 2.68 Å and 1 Y at 2.74 Å. Those two atoms are 2.74 Å apart. Of the host's other atoms, these have drawn together: Al–Al from 3.85 to 2.54 Å. Of the host's other atoms, these have drawn apart: O–Al from 1.97 to 2.66 Å, O–Al from 1.97 to 2.79 Å, Al–O from 1.97 to 2.64 Å and Al–O from 1.97 to 2.96 Å.", "energy_eV": {"HSE06": -6591.287}, "of_which_Kumagai_Oba_correction_eV": 1.406}], "search": {"charges_tried": [-4, -3, -2, -1, 0, 1, 2], "r2SCAN_relaxations_in_the_small_cell": 414, "r2SCAN_relaxations_in_the_main_cell": 44, "HSE06_relaxations": 31}, "host_crystal": {"lattice": "relaxed in r²SCAN", "primitive_cell_Å": ["-4.7587 0.0000 0.0000", "2.3794 -4.1212 0.0000", "-2.3794 1.3737 4.3315"], "atoms_Å": ["Al -4.7587 0.0000 1.9243", "Al 0.0000 -2.7474 2.4072", "Al -2.3794 -1.3737 0.2415", "Al -2.3794 -1.3737 4.0901", "O -3.3008 0.0000 3.2487", "O -1.4579 -2.7474 1.0829", "O -3.1083 -2.8586 3.2487", "O -1.6504 0.1112 1.0829", "O -0.7289 -1.2626 3.2487", "O -4.0298 -1.4849 1.0829"], "static_permittivity_in_r2SCAN_xx_yy_zz": [9.3, 9.3, 11.3], "supercells": {"small": {"atoms": 80, "nearest_image_Å": 9.5}, "main": {"atoms": 190, "nearest_image_Å": 12.7, "matrix": [[-2, -3, -1], [0, 2, -1], [3, 0, -1]], "k_point": [0.23, -0.23, -0.25]}, "large": {"atoms": 380, "nearest_image_Å": 16.1}}}, "run_times": ["search of many r²SCAN relaxations, four at a time, in the small cell, 8 runs (80 atoms): 571 to 880 s each on 16 vCPUs (AMD EPYC).", "r²SCAN relaxation, in the main cell, 46 runs: 32 to 247 s each on 8 vCPUs (AMD EPYC, Intel Xeon).", "HSE06 band edges, in the primitive cell (10 atoms): 9 s on 32 vCPUs (AMD EPYC).", "r²SCAN band edges, in the primitive cell, 2 runs (10 atoms): 8 to 29 s each on 32 vCPUs (AMD EPYC).", "HSE06 relaxation, in the main cell, 32 runs: 5 to 22 s each on one H100.", "HSE06 relaxation, in the main cell, which ended unfinished, 2 runs: 28 to 29 s each on one H100.", "r²SCAN relaxation, in the large cell: 32 s on 32 vCPUs (AMD EPYC).", "r²SCAN relaxation, in the large cell, 5 runs: 6 to 8 s each on one H100.", "PBE0 relaxation, in the main cell, 6 runs: 5 to 10 s each on one H100.", "PBE0 band edges, in the primitive cell (10 atoms): 10 s on 32 vCPUs (AMD EPYC)."]}